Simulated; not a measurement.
{"formula": "BaLaCuTe3", "space_group": "P2_1/m", "property": "relaxed structure and formation energy", "method": {"name": "r²SCAN+rVV10", "program": "dft"}, "notes": ["A learned potential took the relaxation's first steps, and DFT finished it. No distortion of lower symmetry was looked for, except any that an order of spins or orbitals brings, so the crystal may be unstable against one.", "The values with spin–orbit coupling rest on a further run, with no atom moved. All the others leave it out.", "The hull is built from a list of measured and predicted phases of these elements, in the same method. Most of those were relaxed by a learned potential and then loosely by DFT, which in a few left the potential's cell as it was.", "In our tests the cohesive energies of 22 transition metals missed by 0.4 eV per atom on average, and a compound carries its elements' errors in proportion.", "A label such as Te1 counts that element's sites, in the structure's order.", "The formation energy is relative to bcc Ba, double hcp La, fcc Cu and trigonal Te.", "r²SCAN+rVV10 puts Cu's and Ag's filled d levels too high, so such a compound's gap is typically 0.6 to 1.1 eV too narrow, and can close."], "structure": {"cell": {"a": 9.618, "b": 4.508, "c": 9.846, "beta": 102.8}, "sites": [["Ba", "2e", 0.1793, 0.25, 0.2421], ["La", "2e", 0.6716, 0.25, 0.1656], ["Cu", "2e", 0.0811, 0.25, 0.5901], ["Te", "2e", 0.1022, 0.25, 0.864], ["Te", "2e", 0.5647, 0.25, 0.8255], ["Te", "2e", 0.8009, 0.25, 0.4869]], "relaxed_in": "r²SCAN+rVV10", "before_relaxation": {"source": "a calculated one from the Alexandria database", "space_group": "P2_1/m", "cell": {"a": 9.701, "b": 4.539, "c": 9.974, "beta": 103.03}, "sites": [["Ba", "2e", 0.1804, 0.25, 0.2413], ["La", "2e", 0.6722, 0.25, 0.1665], ["Cu", "2e", 0.08, 0.25, 0.5865], ["Te", "2e", 0.1028, 0.25, 0.8614], ["Te", "2e", 0.5639, 0.25, 0.8294], ["Te", "2e", 0.7983, 0.25, 0.487]]}}, "values": {"formation_energy_eV_per_atom": -1.496, "energy_above_hull_meV_per_atom": 32, "cohesive_energy_eV_per_atom": 4.51, "band_gap_eV": 0.71, "gap_is_direct": true, "least_direct_gap_eV": 0.71, "density_g_per_cm3": 5.76, "volume_Å3_per_atom": 34.69, "magnetic_order": "none", "formation_energy_with_spin_orbit_eV_per_atom": -1.489, "band_gap_with_spin_orbit_eV": 0.63, "least_direct_gap_with_spin_orbit_eV": 0.63, "dimensions_of_bonding": 3, "is_polar": false, "nearest_neighbours_Å": {"Cu–Te": 2.66, "La–Te": 3.13, "Ba–Te": 3.47}, "neighbours": {"Ba": "7 Te at 3.47 to 3.63 Å", "La": "6 Te at 3.13 to 3.28 Å [LaTe₆ octahedron, angles 88 to 96°]", "Cu": "4 Te (2 at 2.66 and 2 at 2.71 Å) and 2 Cu at 3.07 Å [CuTe₄ tetrahedron, angles 103 to 113°]", "Te1": "1 Cu at 2.66 Å, 2 La at 3.19 Å and 3 Ba (2 at 3.50 and 1 at 3.63 Å)", "Te2": "3 La (2 at 3.22 and 1 at 3.28 Å) and 2 Ba at 3.51 Å", "Te3": "3 Cu (1 at 2.66 and 2 at 2.71 Å), 1 La at 3.13 Å and 2 Ba at 3.47 Å"}, "shortest_distances_of_other_pairs_Å": {"La–Cu": 3.74, "Ba–Cu": 3.75}, "lowest_mixture_of_other_formulas": [{"formula": "LaTe2", "space_group": "P4bm", "share_of_atoms": 0.5, "formation_energy_eV_per_atom": -1.642, "structure_is_from": "the Materials Project"}, {"formula": "BaTe", "space_group": "Fm-3m", "share_of_atoms": 0.333, "formation_energy_eV_per_atom": -2.114, "structure_is_from": "the Materials Project"}, {"formula": "Cu", "share_of_atoms": 0.167}], "energy_above_that_mixture_meV_per_atom": 30}, "measured": ["Measured on BaLaCuTe3 (Pnma): volume 32.60 Å³/atom (diffraction)."], "notes_on_the_results": {"notes": ["Through its 7 Te, Ba shares faces with 2 Ba, edges with 2 Ba, 4 La and 3 Cu, and corners with 6 La and 3 Cu. Through its 6 Te, La shares edges with 4 Ba, 4 La and 2 Cu, and corners with 6 Ba and 1 Cu. Through its 4 Te, Cu shares edges with 3 Ba, 2 La and 2 Cu, and corners with 3 Ba, 1 La and 2 Cu (Cu–Te–Cu 113°).", "The crystal lies 32 meV per atom above another structure of this formula, a measured one (COD 1522269) in space group Pnma. That structure has a formation energy of −1.527 eV per atom and 33.1 Å³ per atom, and is listed with 24 atoms in its primitive cell. On its own mesh of k-points, that structure's gap is 1.0 eV in r²SCAN+rVV10 (a full calculation, which looks between those k-points, may find it up to 1 eV narrower, or closed).", "No moments survive from a start with parallel spins.", "The band gap is direct, at Γ."], "on_the_method": {"known_error": "On compounds with a large volume per atom in our tests, it missed measured formation enthalpies by 0.06 eV per atom and volumes by 1.7% on average. Its competing phases and elements may have used any of our builds. Put on one zero, their energies agreed within 0.13 meV per atom in nine of ten, but about one magnetic run in fifty ended in another state."}}, "run_times": {"relaxation_and_ground_state": ["The learned potential PET-MAD, first guess at the structure, which DFT may not use (12 atoms): 11 s on 4 vCPUs (AMD EPYC).", "r²SCAN+rVV10 single point, 2 runs (12 atoms): 15 s (36 k-points) and 18 s (24 k-points, spin-polarised) on 4 vCPUs (AMD EPYC).", "r²SCAN+rVV10 single point, 2 runs (12 atoms): 9 s (90 k-points) and 13 s (96 k-points) on 16 vCPUs (AMD EPYC).", "r²SCAN+rVV10 relaxation (12 atoms, 48 k-points, 7 steps): 16 s on 16 vCPUs (AMD EPYC).", "r²SCAN+rVV10 single point with band energies, 2 runs (12 atoms, 60 k-points): 10 s (bands at 24 k-points) and 16 s (bands at 124 k-points) on 16 vCPUs (AMD EPYC).", "r²SCAN+rVV10+SOC single point with band energies (12 atoms, 36 k-points, bands at 13 k-points): 26 s on 16 vCPUs (AMD EPYC).", "Together these used 27 vCPU-minutes."]}}